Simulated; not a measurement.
{"formula": "Pb2CeCrO6", "space_group": "P2_1/c", "property": "Bader charges", "method": {"name": "r²SCAN+U (U = 1 eV on Ce and 1 eV on Cr), with Bader's analysis of the density", "program": "our DFT code", "known_error": "In our tests on over 100 crystals, our DFT code's and VASP's mean charges of an element differed by 0.01 e in the median, and by about 0.3 e at most, in perchlorates, where our DFT code's match a calculation with all the electrons."}, "notes": ["A Bader charge is not an oxidation state: in a salt it's usually smaller, and in an alloy it also counts how the atoms share the space.", "Our own script averages the atoms' charges, and gives any maximum of the density on a bond between two like atoms of a non-metal or metalloid to those atoms.", "The values leave out spin–orbit coupling.", "The remaining notes are on the crystal's structure and ground state.", "r²SCAN+U can choose the wrong magnetic order, or give one to a crystal that really has none."], "caution": "The crystal's structure or ground state is in some doubt; see the notes after the results.", "values": {"mean_charges_e": {"Pb": 1.38, "Ce": 2.35, "Cr": 2.1, "O": -1.2}, "mean_basin_volumes_Å3": {"Pb": 20.6, "Ce": 15.1, "Cr": 6.9, "O": 12.8}}, "structure": {"cell": {"a": 5.828, "b": 5.695, "c": 9.984, "beta": 122.52}, "sites": [["Pb", "4e", 0.2951, 0.039, 0.7615], ["Ce", "2a", 0, 0, 0], ["Cr", "2d", 0.5, 0, 0.5], ["O", "4e", 0.2264, 0.1915, 0.4901], ["O", "4e", 0.3088, 0.7224, 0.4924], ["O", "4e", 0.3168, 0.0173, 0.2644]], "relaxed_in": "r²SCAN+U (U = 1 eV on Ce and 1 eV on Cr)", "starting_structure": "a calculated one from the Alexandria database"}, "ground_state": {"method": "r²SCAN+U", "program": "our DFT code", "energy_above_hull_meV_per_atom": 163, "magnetic_order": "ferromagnetic", "kind_of_order_is_decided_in_this_method": false}, "notes_on_the_results": {"notes": ["The remaining notes are on the crystal's structure and ground state.", "The magnetic order is undecided, since the lowest states are too close to rank with confidence.", "The gap depends on the order: in r²SCAN+U and on the same k-points, another state, with opposed spins and no net moment, has a gap of 0.41 eV.", "In our tests on oxides of tetravalent or pentavalent Cr, so narrow a gap in r²SCAN with a U was typically a quarter of HSE06's. So it may be several times too narrow, though the only one that we could set against measurement was too wide."]}, "run_times": {"this_property": ["Our DFT code, r²SCAN+U single point with Bader charges (20 atoms, 336 k-points, spin-polarised): 59 s on 16 vCPUs (AMD EPYC)."]}}